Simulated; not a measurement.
{"formula": "KTcH2Br8", "space_group": "P-1", "property": "relaxed structure and formation energy", "method": {"name": "r²SCAN+rVV10", "program": "dft", "known_error": "On layered crystals in our tests, it missed measured formation enthalpies by 0.08 eV per atom and volumes by 1.9% on average. Its competing phases and elements may have used any of our builds. Put on one zero, their energies agreed within 0.13 meV per atom in nine of ten, but about one magnetic run in fifty ended in another state."}, "notes": ["The hull is built from a list of measured and predicted phases of these elements, in the same method. Most of those were relaxed by a learned potential and then loosely by DFT, which in a few left the potential's cell as it was.", "In our tests the cohesive energies of 22 transition metals missed by 0.4 eV per atom on average, and a compound carries its elements' errors in proportion.", "The density takes Tc's mass number as 98.", "A label such as Br1 counts that element's sites, in the structure's order.", "The formation energy is relative to bcc K, hcp Tc, H₂ molecules and solid Br₂.", "Our list of phases has no other structure of this formula, so none was compared.", "Technetium has no stable isotope, so this crystal is radioactive.", "Its gap is called direct or indirect in the zone of the magnetic cell, which is twice as large as the crystal's primitive cell and folds its bands.", "Without a U, the gap in r²SCAN+rVV10 of a compound with moments on an open d shell can be several times too narrow.", "r²SCAN+rVV10 can choose the wrong magnetic order, or give one to a crystal that really has none."], "values": {"formation_energy_eV_per_atom": -0.615, "energy_above_hull_meV_per_atom": 68, "cohesive_energy_eV_per_atom": 2.62, "band_gap_eV": 0.54, "gap_is_direct": true, "least_direct_gap_eV": 0.54, "density_g_per_cm3": 3.62, "volume_Å3_per_atom": 29.75, "magnetic_order": "antiferromagnetic", "kind_of_order_is_decided_in_this_method": true, "net_moment_μB_per_formula_unit": 0.0, "dimensions_of_bonding": 2, "is_polar": false, "nearest_neighbours_Å": {"H–Br": 1.46, "Tc–Br": 2.49, "K–Br": 3.25}, "neighbours": {"K": "8 Br (4 at 3.25, 2 at 3.31 and 2 at 3.91 Å)", "Tc": "6 Br (2 at 2.49, 2 at 2.50 and 2 at 2.53 Å) [TcBr₆ octahedron]", "H": "1 Br at 1.46 Å, facing 1 Br at 2.22 Å (Br–H···Br 175°)", "Br1": "1 H at 2.22 Å (bonded to another atom), 1 Tc at 2.53 Å and 1 K at 3.25 Å", "Br2": "1 Tc at 2.49 Å and 1 K at 3.25 Å", "Br3": "1 Tc at 2.50 Å and 1 Br at 2.87 Å (Tc–Br–Br 104°)", "Br4": "1 H at 1.46 Å and 2 K at 3.31 and 3.91 Å (K–Br–K 122°)"}, "lowest_mixture_of_other_formulas": [{"formula": "K2TcBr6", "space_group": "P2_1/c", "share_of_atoms": 0.375, "formation_energy_eV_per_atom": -1.272, "structure_is_by_analogy": true}, {"formula": "HBr", "space_group": "Cmc2_1", "share_of_atoms": 0.333, "formation_energy_eV_per_atom": -0.264, "structure_is_from": "the Materials Project"}, {"formula": "TcBr4", "space_group": "Pbca", "share_of_atoms": 0.208, "formation_energy_eV_per_atom": -0.566, "structure_is_from": "the Materials Project"}, {"formula": "Br2", "share_of_atoms": 0.083}], "energy_above_that_mixture_meV_per_atom": 68}, "structure": {"cell": {"a": 6.318, "b": 7.588, "c": 7.934, "alpha": 70.36, "beta": 85.97, "gamma": 86.06}, "sites": [["K", "1a", 0, 0, 0], ["Tc", "1g", 0, 0.5, 0.5], ["H", "2i", 0.3158, 0.306, 0.1574], ["Br", "2i", 0.1306, 0.5578, 0.1786], ["Br", "2i", 0.1517, 0.1721, 0.5789], ["Br", "2i", 0.3398, 0.6097, 0.563], ["Br", "2i", 0.422, 0.1348, 0.1409]], "relaxed_in": "r²SCAN+rVV10", "before_relaxation": {"source": "a calculated one from the Alexandria database", "space_group": "P-1", "cell": {"a": 6.583, "b": 7.882, "c": 8.643, "alpha": 68.75, "beta": 82.68, "gamma": 84.27}, "sites": [["K", "1a", 0, 0, 0], ["Tc", "1g", 0, 0.5, 0.5], ["H", "2i", 0.2906, 0.2989, 0.1673], ["Br", "2i", 0.1206, 0.5455, 0.1954], ["Br", "2i", 0.1688, 0.1844, 0.5887], ["Br", "2i", 0.319, 0.6253, 0.5268], ["Br", "2i", 0.3934, 0.1335, 0.1427]]}}, "notes_on_the_results": {"notes": ["DFT reaches this structure both by itself and after a learned potential has taken the relaxation's first steps. No distortion of lower symmetry was looked for, except any that an order of spins or orbitals brings, so the crystal may be unstable against one.", "The strongest bonds, judged by their lengths, form layers, and the shortest contact between those is H–Br at 2.22 Å. Between atoms other than H it is Br–Br at 3.68 Å."]}, "run_times": {"relaxation_and_ground_state": ["The learned potential PET-MAD, first guess at the structure, which DFT may not use (12 atoms): 13 s on 4 vCPUs (AMD EPYC).", "r²SCAN+rVV10 single point, 25 runs: from 7 s (12 atoms, 32 k-points, spin-polarised) to 32 s (24 atoms, 32 k-points, spin-polarised, light settings) on 16 vCPUs, summing to 7.9 min.", "r²SCAN+rVV10 relaxation, 7 runs (spin-polarised): from 11 s (12 atoms, 120 k-points, 2 steps) to 47 s (12 atoms, 120 k-points, 12 steps) on 16 vCPUs, summing to 2.4 min.", "r²SCAN+rVV10 single point with band energies, 2 runs (24 atoms, 60 k-points, spin-polarised): 50 s (bands at 45 k-points) and 80 s (bands at 134 k-points) on 16 vCPUs (Intel Xeon).", "Together these used 3.3 vCPU-hours."]}}